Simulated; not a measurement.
{"formula": "SrNiRuAs2", "space_group": "I-4m2", "property": "orbital make-up of the electronic states", "method": {"name": "r²SCAN, with Löwdin's projections of the states", "program": "our DFT code", "known_error": "In our tests on 61 crystals, our DFT code and VASP agreed within 0.05 eV on a centre and 1 point on a share nine times in ten, but another choice of orbitals often changes a share by 10 to 60% of itself, and typically moves a centre by 0.1 eV, or by 0.3 for an early metal's d and 0.7 for a metal's p."}, "notes": ["Our DFT code projects the states on free atoms' orbitals, made orthogonal by Löwdin's method, and our own script averages over energy, so counts and shares are approximate.", "A shell's centre is the mean energy of the middle 80% of its filled states, over all its element's atoms, and its marks are the means around their 10% and 90% points. Its count includes its share of the bonds, so a formally empty shell has one too.", "Energies are from the Fermi level, and states are counted down to −12 eV, or −17 for As 4s and As 4p. A shell may have gaps between its marks, so its centre is a mean and needn't be a level. Weight in a distant band can pull a mark far out, and the centre too.", "Densities of states are of both spins, and are converged to about 5%, except beside narrow peaks and in dips. Those at the Fermi level are averaged over about 0.1 eV, so beside a steep edge they take in its tail.", "The rest of the states lies in shells that aren't named, such as most elements' outer s, or in no orbital, as between the atoms. Most metals' empty p shells aren't projected on, so their neighbours' counts and shares take in part of that weight.", "The empty d shell of Sr is projected on for the shares, and not for the counts.", "The d shell of Sr is wide enough to take in part of the neighbours' states, so its weight at the Fermi level can be too high."], "caution": "The crystal's structure or ground state is in some doubt; see the notes after the results.", "values": {"filled_shells": {"Ni 3d": {"electrons_per_atom": 8.9, "centre_eV": -2.36, "lower_mark_eV": -4.1, "upper_mark_eV": -1.3}, "Ru 4d": {"electrons_per_atom": 7.4, "centre_eV": -2.95, "lower_mark_eV": -5.3, "upper_mark_eV": -0.9}, "As 4s": {"electrons_per_atom": 1.7, "centre_eV": -12.0, "lower_mark_eV": -12.7, "upper_mark_eV": -7.6}, "As 4p": {"electrons_per_atom": 3.9, "centre_eV": -4.21, "lower_mark_eV": -5.8, "upper_mark_eV": -1.4}}, "states_at_the_fermi_level_per_eV_per_atom": 0.64, "mean_states_per_eV_per_atom_in_ranges_from_the_fermi_level": {"−1.5 to 0 eV": 0.52, "−0.3 to 0 eV": 0.62, "0 to 0.3 eV": 0.61, "0 to 1.5 eV": 0.61}, "shares_at_the_fermi_level_percent": {"Ru 4d": 32, "As 4p": 24, "Ni 3d": 20, "Sr 4d": 14, "As 4s": 2, "the rest": 7}, "states_at_the_fermi_level_per_eV_per_atom_of_its_element": {"Sr 4d": 0.46, "Ni 3d": 0.65, "Ru 4d": 1.04, "As 4s": 0.025, "As 4p": 0.38}}, "structure": {"cell": {"a": 3.973, "c": 12.207}, "sites": [["Sr", "2a", 0, 0, 0], ["Ni", "2c", 0, 0.5, 0.25], ["Ru", "2d", 0, 0.5, 0.75], ["As", "4e", 0, 0, 0.3593]], "relaxed_in": "r²SCAN", "starting_structure": "a calculated one from the Open Quantum Materials Database"}, "ground_state": {"method": "r²SCAN", "program": "our DFT code", "energy_above_hull_meV_per_atom": 47, "magnetic_order": "ferromagnetic", "kind_of_order_is_decided_in_this_method": false}, "notes_on_the_results": {"notes": ["Within 1.5 eV of the Fermi level the density of states, per eV and atom and averaged over about 0.1 eV, is highest (1.35) at the lower end of that range. Within 1.5 eV of the Fermi level it is lowest (0.30) at −0.65 eV.", "The remaining notes are on the crystal's structure and ground state.", "The magnetic order is undecided, since the lowest states are too close to rank with confidence. DFT often gives a metal weak moments that the real one lacks, so this one's may not be real."]}, "run_times": {"this_property": ["Our DFT code, r²SCAN single point with density of states, 2 runs (5 atoms, 10×10×10 k-mesh, 17×17×17 k-mesh for the density of states, spin-polarised): 60 to 61 s each on 16 vCPUs (AMD EPYC).", "Of these, the runs added for the analysis of the shells (methods run: r²SCAN) used 16 vCPU-minutes.", "Of these, the runs added for the analysis of the Fermi level (methods run: r²SCAN) used 16 vCPU-minutes.", "A calculation may also rest on runs that weren't added for it."]}}